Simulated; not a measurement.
{"formula": "CsTbS2", "space_group": "R-3m", "property": "phonon spectrum", "method": {"name": "harmonic phonons by finite displacements in r²SCAN+rVV10", "program": "Our DFT code for the forces and phonopy 4.13 for the interpolation, with our own scripts for the force constants and sums", "known_error": "In our tests of r²SCAN on insulators without moments, the highest optical frequency at Γ, without any longitudinal shift, was typically 1.3% from the measured one (91 crystals) and the entropy at 298 K 1.2% (62), with nine in ten within about 6 and 4%, but one soft polar mode was 30% too low."}, "notes": ["The force constants are from frozen waves at 8 distinct wavevectors, on a superlattice that is at least 16 Å across.", "The LO–TO splitting is from Born charges and ε∞ found by perturbation theory in our DFT code with r²SCAN.", "The optical frequencies at Γ are without the shift of the longitudinal modes.", "The sums over the modes are given whether or not the crystal survives to each temperature, and leave out anharmonicity and thermal expansion.", "The sums also lack the part of the 4f electrons that are held in the core.", "An instability between the calculated wavevectors could be missed, as could a weak one to a uniform strain.", "The Debye temperature is that of a Debye spectrum with the same mean frequency, and can lie far from the usual one, which rests on the sound waves.", "The dispersion's lines are in the reciprocal axes of the conventional cell, and run from Γ up to the wave that doubles the primitive cell. A point with * is interpolated, which is least sure for the lowest branches, and can make a real mode imaginary. At ζ = 0 the longitudinal modes have their shift for that direction.", "Wavevectors q are in the reciprocal axes of the conventional cell.", "Our tests of these vibrations against measurement had no crystal with a partly filled 4f shell in the core.", "The remaining notes are on the crystal's structure and ground state.", "Tb is calculated as trivalent, with its 4f electrons held in the core, so their moment and levels are left out. Its PAW file is pslibrary's, regenerated with an added f projector that was set by agreement with VASP.", "The gap in r²SCAN+rVV10 is usually too narrow, but the 4f levels that are left out, above all Pr's and Tb's, can really lie inside a wide gap, and make the real one narrower still."], "structure": {"cell": {"a": 4.073, "c": 24.077}, "sites": [["Cs", "3a", 0, 0, 0], ["Tb", "3b", 0, 0, 0.5], ["S", "6c", 0, 0, 0.2279]], "relaxed_in": "r²SCAN+rVV10", "starting_structure": "a calculated one from the Materials Project"}, "values": {"has_imaginary_modes": false, "highest_frequency_cm-1": 292, "optical_frequencies_at_gamma_cm-1": [59, 59, 107, 172, 172, 214, 214, 235, 278], "highest_longitudinal_frequency_at_gamma_cm-1": 292, "frequencies_at_zone_boundary_cm-1": {"q = (0, 0, 3/2)": [39, 39, 47, 47, 76, 92, 174, 174, 214, 214, 281, 289], "q = (0, 1/2, 1)": [52, 62, 71, 82, 88, 142, 196, 208, 210, 220, 236, 276], "q = (1/2, 0, 1/2)": [53, 70, 75, 81, 83, 139, 197, 207, 215, 221, 239, 273]}, "dispersion_cm-1": {"(ζ, 0, 0)": {"ζ = 0": [0, 0, 0, 59, 59, 107, 172, 214, 214, 235, 278, 284], "ζ = 3/8*": [52, 66, 72, 77, 88, 129, 193, 207, 209, 230, 241, 277], "ζ = 3/4": [43, 44, 67, 69, 91, 109, 185, 202, 211, 234, 251, 277], "ζ = 9/8*": [40, 45, 51, 62, 67, 97, 177, 209, 212, 213, 274, 282], "ζ = 3/2": [52, 62, 71, 82, 88, 142, 196, 208, 210, 220, 236, 276]}, "(ζ, ζ, 0)": {"ζ = 0": [0, 0, 0, 59, 59, 107, 172, 214, 214, 235, 278, 284], "ζ = 1/6*": [45, 60, 67, 75, 96, 108, 193, 202, 214, 236, 247, 278], "ζ = 1/4": [57, 68, 70, 83, 102, 130, 201, 206, 219, 230, 235, 270], "ζ = 1/3*": [66, 66, 69, 82, 123, 123, 205, 209, 211, 234, 237, 267], "ζ = 1/2": [52, 62, 71, 82, 88, 142, 196, 208, 210, 220, 236, 276]}, "(0, 0, ζ)": {"ζ = 0": [0, 0, 0, 59, 59, 123, 172, 172, 214, 214, 278, 292], "ζ = 3/8*": [12, 12, 22, 58, 58, 120, 172, 172, 214, 214, 278, 292], "ζ = 3/4*": [23, 23, 44, 55, 55, 113, 173, 173, 214, 214, 280, 291], "ζ = 9/8*": [33, 33, 51, 51, 63, 101, 173, 173, 214, 214, 281, 290], "ζ = 3/2": [39, 39, 47, 47, 76, 92, 174, 174, 214, 214, 281, 289]}}, "density_of_states": {"bin_width_cm-1": 20, "percent_of_modes": [0, 2, 11, 17, 11, 4, 5, 0, 1, 5, 20, 12, 3, 8, 1]}, "mean_frequency_cm-1": 152, "mean_frequency_by_element_cm-1": {"Cs": 66, "Tb": 107, "S": 218}, "debye_temperature_of_the_mean_frequency_K": 292, "widest_gap_cm-1": 30, "branch_groups": [{"branches": 6, "range_cm-1": [0, 142], "kinetic_energy_percent": {"Cs": 50, "Tb": 44}}, {"branches": 6, "range_cm-1": [172, 292], "kinetic_energy_percent": {"S": 93}}], "zero_point_energy_meV_per_atom": 28.3, "vibrational_free_energy_meV_per_atom": {"50 K": 27, "100 K": 22, "200 K": -1, "298 K": -35, "600 K": -182, "1000 K": -436}, "vibrational_entropy_J_per_K_mol_atoms": {"50 K": 5.8, "100 K": 14.7, "200 K": 28.4, "298 K": 37.6, "600 K": 54.5, "1000 K": 67.1}, "isochoric_heat_capacity_J_per_K_mol_atoms": {"50 K": 9.3, "100 K": 16.7, "200 K": 22.1, "298 K": 23.6, "600 K": 24.6, "1000 K": 24.8}, "isochoric_specific_heat_at_298_K_J_per_g_K": 0.265, "mean_on_site_force_constant_N_per_m": {"Cs": 37, "Tb": 132, "S": 93}, "rms_displacement_along_one_axis_at_298_K_Å": {"Cs": 0.125, "Tb": 0.086, "S": 0.093}, "rms_displacement_along_one_axis_at_0_K_Å": {"Cs": 0.046, "Tb": 0.035, "S": 0.052}, "rms_displacement_by_axis_at_298_K_Å": {"Cs": {"c": 0.112, "perpendicular to c": 0.131}, "Tb": {"c": 0.092, "perpendicular to c": 0.083}, "S": {"c": 0.093, "perpendicular to c": 0.093}}}, "ground_state": {"method": "r²SCAN+rVV10", "program": "our DFT code", "energy_above_hull_meV_per_atom": 0, "magnetic_order_without_4f_moments": "none"}, "notes_on_the_results": {"notes": ["The zone's boundary is listed only where a wave doubles the cell. The softest mode there has 78% of its kinetic energy on Tb and 22% on S, and moves the atoms mostly perpendicular to c. Tb moves furthest."]}, "run_times": {"this_property": ["Our DFT code, r²SCAN+rVV10 single point, 7 runs (4 atoms, 256 k-points): 7 to 15 s each on 4 vCPUs (AMD EPYC), summing to 86 s.", "Our DFT code, r²SCAN+rVV10 single point, 27 runs: from 9 s (8 atoms, 128 k-points) to 20 s (16 atoms, 64 k-points) on 16 vCPUs (AMD EPYC), summing to 6.1 min.", "Our DFT code, r²SCAN DFPT permittivity and Born charges with their ground state (4 atoms, 196 k-points, 256-point k-mesh for the field's response in a reduced basis, 672-point k-mesh for the sum of the electric susceptibility): 2.7 min on 4 vCPUs (Intel Xeon).", "phonopy, phonon spectrum and thermal properties from given force constants (4 atoms): 2 s on 4 vCPUs (Intel Xeon).", "phonopy, phonon density of states from given force constants (4 atoms): 2 s on 4 vCPUs (Intel Xeon).", "phonopy, phonon dispersion from given force constants (4 atoms): 2 s on 4 vCPUs (Intel Xeon).", "Together these used 1.9 vCPU-hours."]}}